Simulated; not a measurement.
{"formula": "Cs2LiYF6", "space_group": "Fm-3m", "property": "refractive index and optical absorption", "method": {"name": "r²SCAN by independent particles, moved to HSE06's gap, without excitons, local fields, phonons or spin–orbit coupling", "program": "dft", "known_error": "In our tests on 54 crystals with direct gaps over 1.2 eV, it missed the refractive index measured below the gap by 3% on average, while Abbe numbers were about a quarter too high, and absorption near the edge was often only half the measured."}, "notes": ["The onsets rest on HSE06's gap, which is too narrow in such halides, and leave out excitons, which lower a real edge and so take back part of that error. In our tests on five, that gap lay from 1.5 eV under the measured edge of absorption to 0.3 above it.", "The remaining notes are on the crystal's structure and ground state.", "The gap of a halide in r²SCAN is typically 25 to 35% too narrow, by our tests."], "caution": "Some of these results are doubtful; see the notes after them.", "structure": {"cell": {"a": 8.8}, "sites": [["Cs", "8c", 0.25, 0.25, 0.25], ["Li", "4a", 0, 0, 0], ["Y", "4b", 0.5, 0.5, 0.5], ["F", "24e", 0.2514, 0, 0]], "relaxed_in": "r²SCAN", "starting_structure": "a calculated one from the Materials Project"}, "values": {"refractive_index_at_long_wavelengths": 1.53, "electronic_permittivity": 2.34, "refractive_index_at_589_nm": 1.54, "abbe_number": 87, "onset_of_direct_absorption_at_1_per_μm_eV": 9.66, "onset_above_band_gap_eV": 0.01, "onset_of_direct_absorption_at_10_per_μm_eV": 9.97, "direct_absorption_at_589_nm_per_μm": 0, "efficiency_of_an_ideal_solar_cell_0.5_μm_thick_by_direct_absorption_percent": 0.0}, "ground_state": {"method": "r²SCAN", "program": "dft", "energy_above_hull_meV_per_atom": 31, "magnetic_order": "none"}, "notes_on_the_results": {"notes": ["Every transition is moved up by 1.13 eV, which makes the least direct gap 9.65 eV, as in HSE06. That is also its band gap.", "The transition across r²SCAN's least direct gap, at Γ, is allowed: its Kane energy 2|p|²/m is 9.22 eV, as a mean over polarisations. That is summed over the 3 transitions within about 0.03 eV of the lowest.", "Up to 17 eV, the mean ε₂, smoothed by 0.1 eV, has peaks of 3.5 at 10.4 eV, 3.5 at 11.9 eV and 4.5 at 14.3 eV.", "Spin–orbit coupling, which is left out, narrows the band gap by 0.08 eV, and may move the onsets by as much."]}, "run_times": {"this_property": ["HSE06 single point with band energies (10 atoms, 3×3×3 k-mesh, bands at 5 k-points): 7 s on 16 vCPUs (Intel Xeon).", "r²SCAN single point with independent-particle optics (10 atoms, 5×5×5 k-mesh, 88 bands, k·p interpolation between the k-points): 25 s on 4 vCPUs (Intel Xeon).", "r²SCAN single point with independent-particle optics (10 atoms, 5×5×5 k-mesh, 1 k-point for the optics, 36 empty bands): 6 s on 4 vCPUs (Intel Xeon).", "Together these used 3.9 vCPU-minutes."]}}